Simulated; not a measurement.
{"formula": "SbO2F", "space_group": "Cc", "property": "point defect", "of": {"defect": "interstitial Sb"}, "method": {"name": "DD-RSH-CAM supercell at one k-point, with the atoms held where r²SCAN left them after a search in PBEsol, and corrected for its size", "program": "Our DFT code for the hybrid's energies, with VASP 6.6.1 for the search and the defect's orbitals, our DFT code for the band gap and the permittivities, and pydefect 0.10.1 for the correction", "known_error": "This sort of defect wasn't checked systematically, but donors' levels deeper than 0.1 eV were 0.4 eV from measured ones on average, and anion vacancies' 0.2 eV. Those checks against measurement, and any on this hybrid's levels in the notes, took its energies from VASP, and weren't repeated with our DFT code's, which are used here."}, "notes": ["Charges from +5 to +1 were calculated, in a supercell of 64 atoms whose images lie 10.1 Å apart. There, at one mean-value k-point, away from Γ, VASP relaxed 19 defect structures with PBEsol, and then, with r²SCAN, the best at each charge that the defect held. A relaxation stops, often at its first step in the second functional, once it is predicted to gain under 4 meV more in the first or 8 meV in the second, and that gain is counted. One that runs out of steps may have up to 50 meV left. The size correction (after Kumagai and Oba) uses a static permittivity of 8.8 to 14.1 by axis.", "Only its likeliest places were calculated, so a lower one may have been missed. Only the nearest neighbours are listed, so longer bonds may be left out.", "In our tests on nine oxides of Zn, Cd or main-group metals, DD-RSH-CAM's gap was always wider than the measured one, by 0.7 eV on average. So this gap may be too wide, and levels may lie nearer one edge or both than is given.", "The remaining notes are on the crystal's structure and ground state.", "The gap in r²SCAN is typically 20 to 30% too narrow, by our tests."], "caution": "Some of these results are doubtful; see the notes after them.", "structure": {"cell": {"a": 8.618, "b": 5.17, "c": 5.468, "beta": 124.58}, "sites": [["Sb", "4a", 0, 0.2185, 0], ["O", "4a", 0.0665, 0.0781, 0.7489], ["O", "4a", 0.2403, 0.3804, 0.2622], ["F", "4a", 0.4315, 0.0559, 0.7495]], "relaxed_in": "r²SCAN", "starting_structure": "a calculated one from the Materials Project"}, "values": {"host_band_gap_eV": 4.94, "stable_charges": null, "transition_levels": [{"charges": "+5/+3", "above_valence_band_eV": 2.11, "below_conduction_band_eV": 2.83}, {"charges": "+3/+1", "above_valence_band_eV": 3.89, "below_conduction_band_eV": 1.05}, {"charges": "+1/0", "above_valence_band_eV": null, "below_conduction_band_eV": null}]}, "ground_state": {"method": "r²SCAN", "program": "our DFT code", "energy_above_hull_meV_per_atom": 24, "magnetic_order": "none"}, "notes_on_the_results": {"notes": ["VASP then ran DD-RSH-CAM on five of the defect's structures and on the perfect cell, with the atoms held. Those are the states that were stable in r²SCAN or might become so, and the hybrid hasn't tested any other charge. The valence-band top is the perfect cell's highest level, moved by r²SCAN's step from its k-point to the true top, and the gap of 4.9 eV is DD-RSH-CAM's by our DFT code. These values leave out spin–orbit coupling, which hardly changes the ground state's gap. DD-RSH-CAM's share of exact exchange falls from 100% at short range to 28% at long range, which is the inverse of the crystal's electronic permittivity, and is half way between at 0.3 Å. Our DFT code then ran each of VASP's DD-RSH-CAM supercells again, with its own PAW files, starting from VASP's spins, and sought no other spin. The hybrid's energies and forces, the potentials for its size corrections and the perfect cell's levels are all our DFT code's. VASP's runs give only the shapes and heights of the defect's orbitals, which decide whether a state counts, and the atoms' shares of the spin.", "The study in r²SCAN has these doubts. No charge more negative than +1 was calculated. The defect may rearrange again to take more carriers, so which of those are stable isn't known. The hybrid ran only on its structures, so a level beside a charge of 0 isn't settled here either.", "As the Fermi level rises through the gap, the defect's charge seems to go from +5 to +3, then +1, then 0. (+5/+3) lies 2.11 eV above the valence-band top and 2.83 eV below the conduction-band bottom. It takes more than one electron at once (negative U), and there the charge +4 lies 0.13 eV higher. (+3/+1) lies 3.89 eV above the valence-band top and 1.05 eV below the conduction-band bottom. It takes more than one electron at once (negative U), and there the charge +2 lies 0.71 eV higher. (+1/0) isn't settled: at a charge of 0, its electron might trap itself in so polar a crystal, and no distortion that would trap it was calculated. It isn't known whether the defect can turn negative.", "At a charge of +3, it has 4 O at 2.07 to 2.30 Å and 1 F at 2.36 Å. At a charge of +1, it has 3 O at 2.00 to 2.18 Å and 1 F at 2.21 Å. At a charge of +5, it has 4 O at 1.95 to 2.08 Å and 2 F at 2.01 to 2.12 Å.", "At a charge of +5, DD-RSH-CAM leaves a force of 1.4 eV/Å, net of any in the perfect cell, on an atom, so that state might gain up to some tenths of an eV by relaxing.", "At a charge of +5 the correction for the cell's size is 4.0 eV. It takes the charge as a point, and hasn't been tested here at so high a charge, so what rests on that state is less sure than usual.", "The remaining notes are on the crystal's structure and ground state.", "The crystal lies 24 meV per atom above another structure of this formula, one from our own calculations in space group P2_1/c, whose strongest bonds, judged by their lengths, form layers."]}, "run_times": {"this_property": ["Our DFT code, r²SCAN DFPT permittivity and Born charges with their ground state (8 atoms, 144 k-points, further k-points of its own for the field's response): 45 s on 4 vCPUs (Intel Xeon 6975P-C).", "Our DFT code, RPA@r²SCAN dielectric matrix at one q-point with its ground state (8 atoms, 4 k-points, 900 empty bands, 150 eV screening cutoff): 20 s on 16 vCPUs (Intel Xeon).", "Our DFT code, DD-RSH-CAM single point (8 atoms, 100 k-points): 28 s on 16 vCPUs (Intel Xeon).", "Our DFT code, DD-RSH-CAM's screened stand-in single point with band energies (8 atoms, 100 k-points, bands at 2 k-points): 61 s on 16 vCPUs (Intel Xeon).", "Our DFT code, r²SCAN single point (8 atoms, 100 k-points): 8 s on 4 vCPUs (Intel Xeon 6975P-C).", "Our DFT code, HSE06 single point with band energies (8 atoms, 100 k-points, bands at 2 k-points): 24 s on 16 vCPUs (Intel Xeon).", "Our DFT code, r²SCAN single point with band energies (8 atoms, 196 k-points, bands at 4 k-points): 11 s on 4 vCPUs (Intel Xeon).", "Our DFT code, r²SCAN DFPT Γ-point phonons, permittivity and Born charges with their ground state (8 atoms, 144 k-points, further k-points of its own for the field's response): 36 s on 16 vCPUs (Intel Xeon).", "pydefect, finite-size charge corrections, 34 runs: 1 to 4 s each on 4 vCPUs (AMD EPYC), summing to 80 s.", "Our DFT code, DD-RSH-CAM single point of a supercell, 6 runs (1 k-point): from 5.7 min (64 atoms) to 14 min (65 atoms, spin-polarised) on 4 vCPUs (Intel Xeon), summing to 57 min.", "Its runs, timed or not, include those on the perfect crystal, and the semilocal search for the defect's structures."]}}